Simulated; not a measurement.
{"formula": "Ba4Bi2O9", "space_group": "P-1", "property": "electric field gradients and quadrupole couplings", "method": {"name": "r²SCAN", "program": "dft", "known_error": "In our tests on 74 crystals, 83 quadrupole couplings of various elements lay typically 10% from the measured ones, and within 25% four times in five, though small ones can be far off."}, "notes": ["The gradients are for atoms at rest. Vzz is the tensor's principal value of largest size. A coupling is the size of eQVzz/h, for the isotope's tabulated quadrupole moment Q (Stone, IAEA, INDC(NDS)-0833, 2021, and for Bi arXiv:2503.19488). A site's number counts its element's sites in the structure's order. The gradients are calculated with harder PAW data than usual, which can change the gradients at elements other than Bi by about a tenth.", "Spin–orbit coupling is left out, which can move the gradients at and beside Bi. In our tests it moved some heavy elements' by next to nothing, and Bi's in Bi₂Se₃ by over half.", "The remaining notes are on the crystal's structure and ground state.", "The gap in r²SCAN is typically 20 to 30% too narrow, by our tests."], "caution": "Some of these results are doubtful; see the notes after them.", "values": {"sites": {"Ba1": {"Vzz_1e21_V_per_m2": 10.2, "asymmetry": 0.68, "isotope": "137Ba", "quadrupole_coupling_size_MHz": 58.0, "highest_NQR_line_MHz": 31.2}, "Ba2": {"Vzz_1e21_V_per_m2": 9.24, "asymmetry": 0.51, "isotope": "137Ba", "quadrupole_coupling_size_MHz": 52.7, "highest_NQR_line_MHz": 27.5}, "Ba3": {"Vzz_1e21_V_per_m2": -7.99, "asymmetry": 0.56, "isotope": "137Ba", "quadrupole_coupling_size_MHz": 45.6, "highest_NQR_line_MHz": 24.0}, "Ba4": {"Vzz_1e21_V_per_m2": -6.33, "asymmetry": 0.99, "isotope": "137Ba", "quadrupole_coupling_size_MHz": 36.1, "highest_NQR_line_MHz": 20.8}, "Bi1": {"Vzz_1e21_V_per_m2": 10.6, "asymmetry": 0.98, "isotope": "209Bi", "quadrupole_coupling_size_MHz": 108, "highest_NQR_line_MHz": 16.5}, "Bi2": {"Vzz_1e21_V_per_m2": 65.9, "asymmetry": 0.11, "Vzz_axis": "towards a neighbouring O", "isotope": "209Bi", "quadrupole_coupling_size_MHz": 672, "highest_NQR_line_MHz": 112}, "Bi3": {"Vzz_1e21_V_per_m2": -30.8, "asymmetry": 0.66, "Vzz_axis": "towards a neighbouring O", "isotope": "209Bi", "quadrupole_coupling_size_MHz": 315, "highest_NQR_line_MHz": 50.5}, "O1": {"Vzz_1e21_V_per_m2": 12.6, "asymmetry": 0.06, "isotope": "17O", "quadrupole_coupling_size_MHz": 7.8, "highest_NQR_line_MHz": 2.34}, "O2": {"Vzz_1e21_V_per_m2": 9.87, "asymmetry": 0.14, "isotope": "17O", "quadrupole_coupling_size_MHz": 6.11, "highest_NQR_line_MHz": 1.83}, "O3": {"Vzz_1e21_V_per_m2": 12.9, "asymmetry": 0.09, "isotope": "17O", "quadrupole_coupling_size_MHz": 8.02, "highest_NQR_line_MHz": 2.4}, "O4": {"Vzz_1e21_V_per_m2": 10.9, "asymmetry": 0.22, "isotope": "17O", "quadrupole_coupling_size_MHz": 6.78, "highest_NQR_line_MHz": 2.01}, "O5": {"Vzz_1e21_V_per_m2": 10.6, "asymmetry": 0.23, "isotope": "17O", "quadrupole_coupling_size_MHz": 6.57, "highest_NQR_line_MHz": 1.95}, "O6": {"Vzz_1e21_V_per_m2": 12.5, "asymmetry": 0.09, "isotope": "17O", "quadrupole_coupling_size_MHz": 7.73, "highest_NQR_line_MHz": 2.32}, "O7": {"Vzz_1e21_V_per_m2": 13.5, "asymmetry": 0.07, "isotope": "17O", "quadrupole_coupling_size_MHz": 8.35, "highest_NQR_line_MHz": 2.5}, "O8": {"Vzz_1e21_V_per_m2": 8.86, "asymmetry": 0.17, "isotope": "17O", "quadrupole_coupling_size_MHz": 5.49, "highest_NQR_line_MHz": 1.64}, "O9": {"Vzz_1e21_V_per_m2": 12.6, "asymmetry": 0.12, "isotope": "17O", "quadrupole_coupling_size_MHz": 7.79, "highest_NQR_line_MHz": 2.33}}}, "structure": {"cell": {"a": 6.242, "b": 8.797, "c": 11.012, "alpha": 113.94, "beta": 105.86, "gamma": 90.93}, "sites": [["Ba", "2i", 0.151, 0.3879, 0.3097], ["Ba", "2i", 0.1507, 0.9104, 0.3111], ["Ba", "2i", 0.3263, 0.3265, 0.6594], ["Ba", "2i", 0.4948, 0.7435, 0.9952], ["Bi", "1a", 0, 0, 0], ["Bi", "1c", 0, 0.5, 0], ["Bi", "2i", 0.3484, 0.8445, 0.6771], ["O", "2i", 0.0547, 0.7604, 1.0048], ["O", "2i", 0.0675, 0.8115, 0.5141], ["O", "2i", 0.1261, 0.9347, 0.8263], ["O", "2i", 0.2238, 0.425, 0.8883], ["O", "2i", 0.2553, 0.5732, 0.1871], ["O", "2i", 0.2858, 0.6229, 0.687], ["O", "2i", 0.3267, 0.112, 0.1364], ["O", "2i", 0.4318, 0.2324, 0.4375], ["O", "2i", 0.4349, 0.0906, 0.7291]], "relaxed_in": "r²SCAN", "starting_structure": "a guess, made by putting other elements into another crystal's structure, and relaxing or resizing it with learned potentials"}, "ground_state": {"method": "r²SCAN", "program": "dft", "energy_above_hull_meV_per_atom": 0, "magnetic_order": "none"}, "notes_on_the_results": {"notes": ["By Löwdin's projections, Bi1's p orbital along the axis of Vzz holds 0.57 electrons, and the two across it 0.57 each on average; Bi2's p orbital along the axis of Vzz holds 0.55 electrons, and the two across it 0.58 each on average; Bi3's p orbital along the axis of Vzz holds 0.57 electrons, and the two across it 0.57 each on average. These counts move charge from anions to cations, so they compare only between sites with like neighbours, and to about 0.03 electron. In our tests an imbalance of under 0.2 electron followed the gradient poorly.", "Where the asymmetry is near 1, Vzz's sign and axis say little."]}, "run_times": {"this_property": ["r²SCAN single point with electric field gradients (30 atoms, 84 k-points, 800 eV cutoff): 74 s on 16 vCPUs (AMD EPYC).", "r²SCAN single point (30 atoms, 84 k-points): 55 s on 16 vCPUs (Intel Xeon).", "Together these used 34 vCPU-minutes."]}}